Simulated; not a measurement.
{"fragment": "Al", "formula": "Al", "covered_by": "Al*, 10 in the cell, or 9.8 a nm²", "face": "IrAl(110)", "about": "Part of a network of reactions for the thermal atomic layer deposition of IrAl on itself. The slab was cut from the crystal at rev-vdW-DF2's lattice (a = 3.006 Å), and is 6.5 Å thick, with its lowest 50% of atoms held and Al and Ir outermost. In rev-vdW-DF2 it had the lowest surface energy, by only 1 to 3%, of 8 endings of 5 low-index faces that aren't polar, each in its smallest cell, at chemical potentials midway between those of the film's equilibria with its two neighbouring solids. In rev-vdW-DF2's tests of this slab with Cl, CO and an adatom, a finer k-mesh than the energies' moved an energy of adsorption by up to 0.04 eV (2.2%), a wider cell (where the site was the same) by 0.02 eV (1.0%), and more held layers by 0.08 eV (4.1%), where the percentages are of those energies' mean size.", "method": "Plane-wave PAW DFT in our DFT code. rev-vdW-DF2 made the structures and vibrations, from starts that learned potentials proposed, and r²SCAN+rVV10, optB88-vdW and RPBE are single points on those structures. optB88-vdW is close kin to rev-vdW-DF2, so their agreement shows little. RPBE has no dispersion, so it binds large fragments too weakly, to the slab and to each other. A star marks what is adsorbed. Energies are electronic, with no zero-point energy unless they say so. PET-MAD ran with D3 dispersion. The slab is Al32Ir32, with its lowest 32 atoms held, in a cell of 1.02 nm² by 22.5 Å, with a dipole correction. Its k-mesh is 2×2 shifted for structures and 3×3 for energies, which are extrapolated from a Gaussian smearing of 0.2 eV. Each energy had a search for lower electronic states. rev-vdW-DF2's also tested for a magnet, and the other methods have spin only where it found one. In a bond or a structure the slab's atoms are marked (s) and the layer's (l), and z is from the slab's highest atom under the layer alone. Atoms count as bonded within 1.22 times the sum of their covalent radii plus 0.1 Å, and hollows of different stacking aren't told apart. Wavenumbers are with the slab held still, so by the reduced mass the stretch of a bond to one of its atoms is too low, by up to about half where that atom is much the lighter. The layer is held still too, so the stretch of a heavy atom's bond to one of its light atoms can be several times too low. The layer serves as the surface. Its atoms stay near their places in the lowest arrangement found in which all touch the slab, and none of the slab's moves by over about 1.8 Å. Each energy is taken against that layer alone. Whatever the equation names is added to the whole layer. Whether such a layer would form, or last at a process's temperature, isn't tested here.", "the_layer_alone_in_rev-vdW-DF2": {"copies_by_their_bonds": {"Al to 2 Al and 1 Ir": 4, "Al to 1 Al and 2 Ir": 4, "Al to 2 Al and 2 Ir": 2}, "contacts_of_bonding_length_between_copies": {"Al–Al": 20}}, "known_errors": ["Against 9 binding energies of H, O and small molecules on Ru, Rh and Ir, derived from measurements, the mean absolute error was 0.33 eV (29% of the mean size) in rev-vdW-DF2, 0.49 (43%) in r²SCAN+rVV10, 0.33 (29%) in optB88-vdW and 0.29 (25%) in RPBE. In rev-vdW-DF2, all of them were too strong. RPBE's error is mostly that of NH₃ and two alkanes, which it binds too weakly or not at all. In rev-vdW-DF2, 7 differences between them of over 0.2 eV (0.61 on average) were 25% off, and 100% had the right sign. So rev-vdW-DF2 missed our pass mark (0.2 eV and 25%, with differences under 50% off and 85% right in sign). Trends between faces are barely tested. No measured case had a halogen, a precursor or a large ligand, or was on Mo or a compound.", "That check is of clean faces. Among spectators only two values were checked, water's binding among O on Ru and CO's barrier to burning among O on Rh (with 0.44 of a layer, against the measured 0.5), and the mean absolute error was 0.18 eV (20% of the mean size) in rev-vdW-DF2, 0.33 (37%) in r²SCAN+rVV10, 0.18 (21%) in optB88-vdW and 0.27 (30%) in RPBE. These are too few for a pass.", "A lower arrangement may exist. A fragment that is no step's reactant has seldom had such a start.", "Of 161 random states and tops on covered faces, a search twice as long from another seed found one lower by over 0.1 eV for 29 (18%), by 1.12 eV at most, and only a higher one for 25. It found one for 1 of the 2 that had none.", "In 14 random cases with no spin in the narrower cells, VASP's r²SCAN+rVV10 gave the saddles' heights over their two ends within 0.008 eV of this program's on average (1.0% of their mean size), and 0.04 eV at worst."], "search": "The learned potential PET-MAD relaxed 32 starts. Another learned potential relaxed the lowest again, with more starts. DFT relaxed 3 of the proposed structures.", "reaction": "Al(solid) → Al*", "its_energy_eV": {"covered": {"rev-vdW-DF2": -0.15, "r²SCAN+rVV10": -0.17, "optB88-vdW": -0.14, "RPBE": -0.1, "range": "0.07 eV, 50% of their mean size (0.03 eV without RPBE)", "signs": "agree"}, "clean": {"rev-vdW-DF2": -0.88, "r²SCAN+rVV10": -0.91, "optB88-vdW": -0.91, "RPBE": -0.67}}, "rise_from_the_clean_face_eV": {"rev-vdW-DF2": 0.73, "r²SCAN+rVV10": 0.74, "optB88-vdW": 0.78, "RPBE": 0.57, "range": "0.21 eV, 30% of their mean size (0.05 eV without RPBE)", "signs": "agree"}, "in_rev-vdW-DF2": {"bonded": "Al to 6 Al and 1 Ir", "bonded_on_the_clean_face": "Al to 2 Al and 2 Ir", "bonds_to_the_slab_Å": {"Al1–Al(l)": [2.66, 2.67, 2.67, 2.88], "Al1–Al(s)": [2.93, 3.06], "Al1–Ir(s)": [3.12]}, "bader_charge_e": -0.05, "work_function_eV": {"the_layer_alone": 4.29, "with_it": 4.41}, "wavenumbers_cm-1": "112 183 253", "structure_Å": "Al1 0.00 0.00 2.45; Al(s) -1.31 -1.23 -0.03; Al(s) 0.50 1.25 -0.15; Ir(s) 1.33 -1.14 -0.13; Al(l) 1.86 2.19 2.28; Al(l) 2.62 -0.28 2.00; Al(l) 0.65 -2.55 1.98; Al(l) -1.06 2.38 1.91"}, "run_times": ["a search for a fragment's layers with the learned potential PET-MAD (84 atoms): 885 s on 16 vCPUs (AMD EPYC).", "anneals by molecular dynamics, and relaxations with a learned potential, and not DFT (74 atoms): 103 s on one shared H100.", "relaxations with a learned potential, and not DFT, 2 runs (74 to 75 atoms): 1 to 4 s each on one shared H100.", "rev-vdW-DF2 relaxation of a slab in our DFT code, 8 runs (74 to 75 atoms): 32 to 115 s each on 16 vCPUs (AMD EPYC, Intel Xeon).", "rev-vdW-DF2 single point on a slab in our DFT code, with a search for lower electronic states, 4 runs (74 to 75 atoms): 18 to 366 s each on 16 vCPUs (AMD EPYC, Intel Xeon).", "a search for a fragment's poses with the learned potential PET-MAD (75 atoms): 141 s on 16 vCPUs (Intel Xeon).", "r²SCAN+rVV10 single point on a slab in our DFT code, with a search for lower electronic states, 2 runs (74 to 75 atoms): 84 to 136 s each on 16 vCPUs (AMD EPYC).", "optB88-vdW single point on a slab in our DFT code, with a search for lower electronic states, 2 runs (74 to 75 atoms): 33 to 52 s each on 16 vCPUs (AMD EPYC).", "RPBE single point on a slab in our DFT code, with a search for lower electronic states, 2 runs (74 to 75 atoms): 29 to 80 s each on 16 vCPUs (AMD EPYC, Intel Xeon).", "rev-vdW-DF2 force constants of an adsorbate by finite differences in our DFT code (75 atoms): 200 s on 16 vCPUs (Intel Xeon)."]}